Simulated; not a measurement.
{"formula": "TmHg3", "space_group": "P6_3/mmc", "property": "electric field gradients and quadrupole couplings", "method": {"name": "r²SCAN", "program": "our DFT code", "known_error": "These runs use's own PAW data, which differ from the ground state's."}, "notes": ["The gradients are for atoms at rest. Vzz is the tensor's principal value of largest size. A coupling is the size of eQVzz/h, for the isotope's tabulated quadrupole moment Q (Stone, IAEA, INDC(NDS)-0833, 2021).", "Spin–orbit coupling is left out, which can move the gradients at and beside Hg. In our tests it moved some heavy elements' by next to nothing, and Bi's in Bi₂Se₃ by over half.", "We haven't compared a gradient at Hg with measurement, so the known error doesn't cover it.", "In our tests on five metals of lanthanides with 4f in the core, each relaxed in both codes, our DFT code's and VASP's gradients at atoms other than the lanthanide and Pt differed by up to a quarter, and small ones and their asymmetries by more.", "Any hyperfine field from the 4f moments of Tm is left out.", "The remaining notes are on the crystal's structure and ground state.", "Tm is calculated as trivalent, with its 4f electrons held in the core, so their moment and levels are left out. Its PAW file is pslibrary's, regenerated with an added f projector that was set by agreement with VASP.", "The ground state's values with spin–orbit coupling are our DFT code's without it, plus the changes that VASP finds in r²SCAN, since our DFT code can't add it with our PAW files that hold 4f electrons in the core."], "caution": "Some of these results are doubtful; see the notes after them.", "structure": {"cell": {"a": 6.531, "c": 4.911}, "sites": [["Tm", "2c", "1/3", "2/3", 0.25], ["Hg", "6h", 0.8328, 0.6656, 0.25]], "relaxed_in": "r²SCAN", "starting_structure": "a calculated one from the Materials Project"}, "values": {"sites": {"Tm": {"Vzz_1e21_V_per_m2": null}, "Hg": {"Vzz_1e21_V_per_m2": 13.7, "asymmetry": 0.94, "Vzz_axis": "at right angles to c", "isotope": "201Hg", "quadrupole_coupling_size_MHz": 128, "highest_NQR_line_MHz": 72.9}}}, "ground_state": {"method": "r²SCAN", "program": "our DFT code", "energy_above_hull_meV_per_atom": 0, "magnetic_order_without_4f_moments": "none"}, "notes_on_the_results": {"notes": ["In 10²¹ V/m², Vzz comes out as +2.53 (asymmetry 0.00) at Tm. That isn't given as a value, since the 4f electrons are frozen as a round shell, which leaves out their own gradient.", "Where the asymmetry is near 1, Vzz's sign and axis say little."]}, "run_times": {"this_property": ["Our DFT code, r²SCAN single point with electric field gradients (8 atoms, 2,873 k-points): 86 s on 4 vCPUs (Intel Xeon).", "Our DFT code, r²SCAN single point with electric field gradients on a coarser k-mesh as a check (8 atoms, 1,300 k-points): 52 s on 4 vCPUs (Intel Xeon).", "Together these used 9.2 vCPU-minutes."]}}